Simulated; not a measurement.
{"formula": "Ce2Ir5B2", "space_group": "R-3m", "property": "Mössbauer parameters", "of": {"nucleus": "193Ir"}, "method": {"name": "r²SCAN", "program": "dft", "known_error": "These runs use the DFT code's usual PAW data, as the ground state did."}, "notes": ["The hyperfine field rests on the calculated magnetic order, leaves out its orbital and dipolar parts, which can be as large, and isn't given as a value. It has hardly been tested at this nucleus, and may be several times off.", "Spin–orbit coupling is left out, which can move the gradients at and beside Ce and Ir. In our tests it moved some heavy elements' by next to nothing, and Bi's in Bi₂Se₃ by over half.", "The gradients are those of the magnetic state, whose order, uneven filling of the orbitals or slight distortion can give a site a gradient or an asymmetry that the structure's symmetry forbids.", "The remaining notes are on the crystal's structure and ground state.", "r²SCAN leaves the 4f electron of trivalent Ce at the Fermi level, which can make an insulator a metal. A partly filled 4f shell has several states in r²SCAN, and a calculation can end in one that is up to 0.1 eV per atom above the lowest.", "r²SCAN can give a metal moments that are too large, or that the real one lacks, and can choose the wrong order."], "caution": "The crystal's structure or ground state is in some doubt; see the notes after the results.", "structure": {"cell": {"a": 5.492, "c": 31.444}, "sites": [["Ce", "6c", 0, 0, 0.3476], ["Ce", "6c", 0, 0, 0.4499], ["Ir", "3a", 0, 0, 0], ["Ir", "9d", 0.5, 0, 0.5], ["Ir", "18h", 0.164, 0.836, 0.929], ["B", "6c", 0, 0, 0.1177], ["B", "6c", 0, 0, 0.2167]], "relaxed_in": "r²SCAN", "starting_structure": "a measured one from the Crystallography Open Database"}, "values": {"sites": {"Ir1": {"isomer_shift_mm_per_s": 0.72, "quadrupole_splitting_mm_per_s": -2.72, "Vzz_1e21_V_per_m2": -17.6, "asymmetry": 0, "Vzz_axis": "along c", "contact_hyperfine_field_T": null}, "Ir2": {"isomer_shift_mm_per_s": 0.05, "quadrupole_splitting_mm_per_s": -1.25, "Vzz_1e21_V_per_m2": -7.99, "asymmetry": 0.32, "Vzz_axis": "at 37° to its shortest bond (to B)", "contact_hyperfine_field_T": null}, "Ir3": {"isomer_shift_mm_per_s": 0.56, "quadrupole_splitting_mm_per_s": -2.4, "Vzz_1e21_V_per_m2": -15.0, "asymmetry": 0.47, "Vzz_axis": "at 57° to its shortest bond (to B)", "contact_hyperfine_field_T": null}}, "mean_isomer_shift_mm_per_s": 0.43}, "ground_state": {"method": "r²SCAN", "program": "dft", "energy_above_hull_meV_per_atom": 0, "magnetic_order": "ferromagnetic", "kind_of_order_is_decided_in_this_method": false}, "notes_on_the_results": {"notes": ["The parameters are for atoms at rest. Velocities are for the γ ray of 73 keV. The splitting has the sign of eQVzz, for the ground level's tabulated quadrupole moment Q of +751 mb (Stone, IAEA, INDC(NDS)-0833, 2021). A site's number counts its element's sites in the structure's order.", "At Ir1 the calculation gives a contact hyperfine field of −2.1 T, counted as positive along the crystal's net spin moment.", "At Ir2 the calculation gives a contact hyperfine field of −4.4 T, counted as positive along the crystal's net spin moment.", "At Ir3 the calculation gives a contact hyperfine field of −3.2 T, counted as positive along the crystal's net spin moment.", "By Löwdin's projections in the DFT code, Ir1's d orbitals hold 7.86 electrons, and dxy + dx²−y² − (dxz + dyz)/2 − dz² is +0.13, with z along the axis of Vzz; Ir2's d orbitals hold 7.83 electrons, and dxy + dx²−y² − (dxz + dyz)/2 − dz² is +0.23, with z along the axis of Vzz; Ir3's d orbitals hold 7.87 electrons, and dxy + dx²−y² − (dxz + dyz)/2 − dz² is +0.22, with z along the axis of Vzz. These counts move charge from anions to cations, so they compare only between sites with like neighbours, and to about 0.03 electron. A positive imbalance makes Vzz more positive, but uneven p orbitals, which aren't counted, often outweigh it.", "The isomer shift is against Ir metal, from the density at the nucleus by a straight line that is fitted to the measured shifts of 7 sites. So few sites make the known error itself unsure, and five of them are complex ions, which we calculated in salts of our own choice.", "The remaining notes are on the crystal's structure and ground state.", "The magnetic order is undecided, since the lowest states are too close to rank with confidence."]}, "run_times": {"this_property": ["r²SCAN single point with electric field gradients (18 atoms, 722 k-points, spin-polarised): 2.8 min on 16 vCPUs (Intel Xeon).", "r²SCAN single point with electric field gradients on a coarser k-mesh as a check (18 atoms, 392 k-points, spin-polarised): 5.8 min on 4 vCPUs (Intel Xeon).", "r²SCAN single point (18 atoms, 392 k-points, spin-polarised): 89 s on 16 vCPUs (AMD EPYC).", "Together these used 91 vCPU-minutes."]}}